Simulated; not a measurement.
{"formula": "BaCr4S7", "space_group": "P2_1/c", "property": "lattice thermal conductivity", "of": {"temperature_K": 300}, "method": {"name": "the phonons' Boltzmann equation with three-phonon, four-phonon and isotope scattering but none by spins, and wave-like tunnelling between branches, on forces from r²SCAN", "program": "The DFT code, phono3py 4.13 and FourPhonon 1.3, with our own scripts for the force constants", "known_error": "In our test of r²SCAN near 300 K on 44 crystals that are bonded in three dimensions, it lay typically 13% above single crystals' measured values and 50% above polycrystals', and one in ten was off by a factor of 2. None of those was a metal or a magnet, or held hydrogen."}, "notes": ["The crystal is taken as perfectly ordered, and any mixing of its elements on one kind of site, as in a solid solution, would usually lower the conductivity, and greatly if their masses differ widely.", "The conductivity is a mean over directions, for the perfect lattice as it is at 0 K, whether or not that survives to this temperature.", "The force constants were fitted to the forces in 36 randomly displaced supercells, with Born charges found by perturbation theory with PBEsol+U, on the crystal as relaxed in that, with a U of 2.8 eV on Cr.", "The forces are those of the antiferromagnetic state that was calculated, at 0 K. Heat that the spins carry is left out, and so is their scattering of phonons. That scattering would lower the lattice's part, above all where the spins are disordered. In our test at 300 K, MnF₂, MnO and MnTe, and NiO and Fe₂O₃ with a U, came out at 0.7 to 1.4 times their measured conductivities, but Cr₂O₃ at 3.4 times.", "The strongest bonds set the cubic forces' share, which says little of a loosely held atom.", "The carriers' medians are weighted by the heat that each mode carries, and that of the free path needn't be the product of the other two. These medians follow whichever modes still carry the heat, so more scattering can raise them.", "Branches are counted from the lowest at each wavevector.", "The phonons' mesh has 105 wavevectors, and a listed mode's share of the heat is that of all its equivalent wavevectors together. The modes nearest Γ also stand for the longer waves that the mesh misses, so their shares, and those of the lowest frequencies, depend on the mesh.", "Tunnelling between branches is in the conductivity, and is left out of the shares of the heat and of the medians.", "An element's sites are numbered in the order in which the structure lists them.", "The heat capacity and the diffusivity too are the vibrations' alone.", "Wavevectors q are in the reciprocal axes of the conventional cell.", "The remaining notes are on the crystal's structure and ground state.", "r²SCAN can choose the wrong magnetic order, or give one to a crystal that really has none."], "caution": "The crystal's structure or ground state is in some doubt; see the notes after the results.", "values": {"conductivity_W_per_m_K": 1.5, "conductivity_by_axis_W_per_m_K": {"a": 1.2, "b": 1.2, "c": 2.0}, "isotopically_pure_conductivity_W_per_m_K": 1.5, "conductivity_in_100_nm_grains_W_per_m_K": 1.3, "conductivity_by_axis_within_one_100_nm_grain_W_per_m_K": {"a": 1.1, "b": 0.95, "c": 1.8}, "frequency_below_which_heat_is_carried_in_100_nm_grains_cm-1": {"50%": 84, "90%": 206}, "percent_of_heat_by_the_lowest_three_branches_in_100_nm_grains": 23, "lattice_thermal_diffusivity_mm2_per_s": 0.78, "isochoric_heat_capacity_MJ_per_m3_K": 1.92, "heat_carriers": {"median_free_path_nm": 6.3, "median_speed_km_per_s": 1.9, "median_lifetime_ps": 3.7, "percent_of_heat_capacity_that_carries_half_the_heat": 1.7}, "frequency_below_which_heat_is_carried_cm-1": {"50%": 64, "90%": 196}, "percent_of_heat_by_frequency_cm-1": {"0 to 50": 43, "50 to 100": 19, "100 to 150": 15, "150 to 200": 13, "200 to 250": 3, "250 to 300": 2, "over 300": 4}, "percent_of_heat_by_branch": {"1": 10, "2": 12, "3": 7, "4": 9, "5": 5, "6": 2, "7 to 144": 56}, "modes_that_carry_the_most_heat": [{"branch": 4, "at": "q = (0, 1/3, 0)", "equivalent_wavevectors": 2, "frequency_cm-1": 26, "speed_km_per_s": 5.0, "lifetime_ps": 39, "percent_of_heat": 7.0}, {"branch": 3, "at": "q = (0, 1/3, 1/7)", "equivalent_wavevectors": 4, "frequency_cm-1": 29, "speed_km_per_s": 2.8, "lifetime_ps": 24, "percent_of_heat": 4.6}, {"branch": 2, "at": "q = (0, 1/3, 0)", "equivalent_wavevectors": 2, "frequency_cm-1": 18, "speed_km_per_s": 3.6, "lifetime_ps": 37, "percent_of_heat": 3.5}, {"branch": 2, "at": "q = (0, 0, 1/7)", "equivalent_wavevectors": 2, "frequency_cm-1": 30, "speed_km_per_s": 3.5, "lifetime_ps": 15, "percent_of_heat": 2.7}, {"branch": 5, "at": "q = (0, 0, 1/7)", "equivalent_wavevectors": 2, "frequency_cm-1": 41, "speed_km_per_s": 3.5, "lifetime_ps": 13, "percent_of_heat": 2.3}, {"branch": 1, "at": "q = (1/5, 1/3, 0)", "equivalent_wavevectors": 4, "frequency_cm-1": 29, "speed_km_per_s": 2.5, "lifetime_ps": 10, "percent_of_heat": 2.0}, {"branch": 2, "at": "q = (1/5, 0, 0)", "equivalent_wavevectors": 2, "frequency_cm-1": 24, "speed_km_per_s": 2.3, "lifetime_ps": 20, "percent_of_heat": 2.0}, {"branch": 2, "at": "q = (1/5, 1/3, 0)", "equivalent_wavevectors": 4, "frequency_cm-1": 30, "speed_km_per_s": 2.8, "lifetime_ps": 8.2, "percent_of_heat": 1.9}], "heat_capacity_weighted_anharmonic_linewidth_percent_of_frequency": 2.3, "cubic_forces_at_classical_thermal_displacements_percent_of_harmonic": 17, "four_phonon_percent_of_heat_carrying_phonons_scattering": 14, "tunnelling_percent_of_conductivity": 21}, "structure": {"cell": {"a": 6.79, "b": 22.885, "c": 5.943, "beta": 89.97}, "sites": [["Ba", "4e", 0.1281, 0.1721, 0.1068], ["Cr", "4e", 0.1279, 0.5005, 0.2317], ["Cr", "4e", 0.3688, 0.7494, 0.1184], ["Cr", "4e", 0.3706, 0.6274, 0.7412], ["Cr", "4e", 0.3751, 0.0076, 0.2558], ["S", "4e", 0.1196, 0.062, 0.4168], ["S", "4e", 0.1279, 0.5555, 0.5866], ["S", "4e", 0.1365, 0.7005, 0.865], ["S", "4e", 0.3725, 0.5605, 0.0606], ["S", "4e", 0.3684, 0.6695, 0.3787], ["S", "4e", 0.3792, 0.0596, 0.9047], ["S", "4e", 0.3987, 0.2009, 0.6353]], "relaxed_in": "r²SCAN", "starting_structure": "a calculated one from the Materials Project"}, "ground_state": {"method": "r²SCAN", "program": "dft", "energy_above_hull_meV_per_atom": 8, "magnetic_order": "antiferromagnetic"}, "notes_on_the_results": {"notes": ["The conductivity would be 16% higher without four-phonon scattering, and unchanged in the relaxation-time approximation.", "Our own correction for the longest sound waves, which phono3py's mesh samples poorly, gives 8% of the conductivity.", "The grains' walls are taken to scatter every phonon. The conductivity in grains includes 0.32 W/(m K) of tunnelling, which was calculated again with the walls' scattering added to the modes' widths. The values by axis within one grain include tunnelling.", "Tunnelling isn't calculated again for the mean values without four-phonon scattering and with one isotope of each element, but is held at 0.31 W/(m K).", "By the fitted force constants, the lowest optical mode at Γ is 26 cm⁻¹, moving the atoms mostly along a, with 47% of its kinetic energy on S, 38% on Cr (16% on Cr4 and 15% on Cr1) and 15% on Ba; and the lowest mode of the waves that double the cell, at q = (0, 1/2, 0), is 15 cm⁻¹, moving the atoms mostly along a, with 40% of its kinetic energy on S, 36% on Cr (10% on Cr4) and 24% on Ba. Under 40 cm⁻¹ the fit can be off by tens of cm⁻¹, and can hide a weak instability. A mode can be low because its atoms are heavy, so these shares needn't show which atom is held most loosely.", "A separate calculation of its harmonic spectrum, by frozen waves, found no imaginary mode at its own wavevectors.", "The remaining notes are on the crystal's structure and ground state.", "Without a U, the gap in r²SCAN of a compound with moments on an open d shell can be several times too narrow."]}, "run_times": {"this_property": ["Drawing of randomly displaced supercells: 15 s on 4 vCPUs (AMD EPYC).", "r²SCAN single point, 30 runs (spin-polarised): from 2.1 min (288 atoms, 2 k-points) to 14 min (384 atoms, 2 k-points) on 16 vCPUs, summing to 3.6 h.", "r²SCAN single point, 10 runs (480 atoms, 2 k-points, spin-polarised): 7.5 to 17 min each on 32 vCPUs (Intel Xeon), summing to 1.7 h.", "PBEsol+U single point, 3 runs (96 atoms, spin-polarised): from 23 s (6 k-points) to 2.8 min (48 k-points) on 16 vCPUs, summing to 5.1 min.", "PBEsol+U relaxation (96 atoms, 12 k-points, spin-polarised, 6 steps): 3.9 min on 16 vCPUs (Intel Xeon).", "PBEsol+U single point with band energies, 2 runs (96 atoms, 24 k-points, spin-polarised): 2.9 min (bands at 11 k-points) and 4.2 min (bands at 28 k-points) on 16 vCPUs (Intel Xeon).", "PBEsol+U DFPT permittivity and Born charges with their ground state (96 atoms, 24 k-points, further k-points of its own for the field's response, spin-polarised): 52 min on 16 vCPUs (Intel Xeon).", "phono3py and FourPhonon, phonon Boltzmann transport with three-phonon scattering and randomly sampled four-phonon processes, after a fit of force constants to given forces (48 atoms, 105 three-phonon q-points): 27 min on 16 vCPUs (AMD EPYC).", "Together these used 138 vCPU-hours."]}}